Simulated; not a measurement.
{"formula": "Ag5(PO4)Se", "space_group": "P4/nmm", "property": "point defect", "of": {"defect": "Se vacancy"}, "method": {"name": "DD-RSH-CAM supercell at one k-point, with the atoms held where r²SCAN left them after a search in PBEsol, and corrected for its size", "program": "VASP 6.6.1, with our DFT code for the band gap and the permittivities, and pydefect 0.10.1 for the correction", "known_error": "Seven anion vacancies' levels were 0.2 eV from measured ones on average."}, "notes": ["Charges from +2 to 0 were calculated, in a supercell of 66 atoms whose images lie 9.7 Å apart. There, at one mean-value k-point, away from Γ, VASP relaxed five defect structures with PBEsol, and then, with r²SCAN, the best at each charge that the defect held. A relaxation stops, often at its first step in the second functional, once it is predicted to gain under 4 meV more in the first or 8 meV in the second, and that gain is counted. One that runs out of steps may have up to 50 meV left. The size correction (after Kumagai and Oba) uses a static permittivity of 10.4 to 15.1 by axis.", "In our tests on nine oxides of Zn, Cd or main-group metals, DD-RSH-CAM's gap was always wider than the measured one, by 0.7 eV on average. So this gap may be too wide, and levels may lie nearer one edge or both than is given.", "The remaining notes are on the crystal's structure and ground state.", "r²SCAN puts Cu's and Ag's filled d levels too high, so such a compound's gap is typically 0.8 to 1.5 eV too narrow, and can close."], "caution": "Some of these results are doubtful; see the notes after them.", "values": {"host_band_gap_eV": 1.86, "stable_charges": [0], "further_charges_may_be_stable": true, "transition_levels": []}, "structure": {"origin_choice": 2, "cell": {"a": 6.872, "c": 7.29}, "sites": [["Ag", "2c", 0.25, 0.25, 0.0308], ["Ag", "8j", 0.032, 0.032, 0.3053], ["P", "2a", 0.75, 0.25, 0], ["O", "8i", 0.25, 0.5656, 0.8775], ["Se", "2c", 0.25, 0.25, 0.5082]], "relaxed_in": "r²SCAN", "starting_structure": "a calculated one from the Materials Project"}, "ground_state": {"method": "r²SCAN", "program": "our DFT code", "energy_above_hull_meV_per_atom": 0, "magnetic_order": "none"}, "notes_on_the_results": {"notes": ["VASP then ran DD-RSH-CAM on one of the defect's structures and on the perfect cell, with the atoms held. Those are the states that were stable in r²SCAN or might become so, and the hybrid hasn't tested any other charge. The valence-band top is the perfect cell's highest level, moved by r²SCAN's step from its k-point to the true top, and the gap of 1.9 eV is DD-RSH-CAM's by our DFT code. DD-RSH-CAM's share of exact exchange falls from 100% at short range to 16% at long range, which is the inverse of the crystal's electronic permittivity, and is half way between at 0.4 Å.", "The defect is neutral at every Fermi level, with no level found in the gap. No positive state was found to be stable in the gap. No negative state was found to be stable in the gap.", "Counting from the valence-band top, the study from r²SCAN's energies, in HSE06's gap of 1.4 eV, has no level in the gap.", "At a charge of 0, its 8 nearest Ag (at first 2.58 to 3.06 Å away) move about 0.05 Å inwards.", "No run was made at a negative charge, since the search stops where PBEsol shows no level of the defect's own for more electrons, so such a state isn't ruled out."]}, "run_times": {"this_property": ["Our DFT code, r²SCAN DFPT permittivity and Born charges with their ground state (22 atoms, 5×5×5 k-mesh, 8×8×8 k-mesh for the density and further k-points of its own for the field's response): 5.5 min on 16 vCPUs (Intel Xeon).", "Our DFT code, RPA@r²SCAN dielectric matrix at one q-point with its ground state (22 atoms, 2 k-points, 1,436 empty bands, 150 eV screening cutoff): 49 s on 16 vCPUs (Intel Xeon).", "Our DFT code, DD-RSH-CAM single point (22 atoms, 54 k-points): 3.3 min on 16 vCPUs (AMD EPYC).", "Our DFT code, DD-RSH-CAM's screened stand-in single point with band energies (22 atoms, 54 k-points, bands at 1 k-point): 3.7 min on 16 vCPUs (Intel Xeon).", "Our DFT code, r²SCAN single point (22 atoms, 36 k-points): 24 s on 4 vCPUs (Intel Xeon).", "Our DFT code, HSE06 single point with band energies (22 atoms, 54 k-points, bands at 1 k-point): 3.4 min on 16 vCPUs (Intel Xeon).", "Our DFT code, r²SCAN single point with band energies (22 atoms, 54 k-points, bands at 4 k-points): 37 s on 4 vCPUs (Intel Xeon).", "Our DFT code, r²SCAN DFPT Γ-point phonons, permittivity and Born charges with their ground state (22 atoms, 5×5×5 k-mesh, 8×8×8 k-mesh for the density and further k-points of its own for the field's response): 18 s on one H100 GPU.", "pydefect, finite-size charge corrections, 3 runs: 2 to 3 s each on 4 vCPUs (AMD EPYC), summing to 8 s.", "Its runs, timed or not, include those on the perfect crystal, and the semilocal search for the defect's structures."]}}